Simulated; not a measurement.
{"formula": "Lu2Au2In", "space_group": "P4/mbm", "property": "plasma frequency and Fermi velocity", "method": {"name": "r²SCAN", "program": "The DFT code and BoltzTraP2 26.3.1", "known_error": "In our tests on 28 metals, its plasma frequencies missed the measured ones by 13% in the median and were mostly too high, most of all in the magnets Fe and FeSn, at 1.7 and 2.6 times the measured."}, "notes": ["BoltzTraP2 interpolated the bands from 1573 irreducible k-points. The sums over the Fermi surface are at 300 K, without spin–orbit coupling. The plasma frequency is Drude's, unscreened. All electrons are taken to have one mean free path λ, which isn't calculated. Correlations that make electrons heavier are left out."], "structure": {"cell": {"a": 7.817, "c": 3.618}, "sites": [["Lu", "4g", 0.167, 0.667, 0], ["Au", "4h", 0.3699, 0.8699, 0.5], ["In", "2b", 0, 0, 0.5]], "relaxed_in": "r²SCAN", "starting_structure": "a calculated one from the Materials Project"}, "values": {"plasma_frequency_eV": 4.35, "rms_fermi_velocity_1e5_m_per_s": 5.8, "resistivity_times_mean_free_path_1e-16_ohm_m2": 16.4, "lowest_plasma_frequency_eV": 3.24, "highest_plasma_frequency_eV": 5.98, "resistivity_times_mean_free_path_along_best_axis_1e-16_ohm_m2": 8.88, "resistivity_times_mean_free_path_along_worst_axis_1e-16_ohm_m2": 28.4}, "ground_state": {"method": "r²SCAN", "program": "dft", "energy_above_hull_meV_per_atom": 0, "magnetic_order": "none"}, "notes_on_the_results": {"notes": ["The plasma frequency is 3.24 eV in the ab plane and 5.98 along c, with a root mean square of 4.35. On their own k-mesh, these sums have 0.48 states per eV and atom at the Fermi level.", "The resistivity times λ is 28.4 × 10⁻¹⁶ Ω m² in the ab plane and 8.88 along c, with a harmonic mean of 16.4."]}, "run_times": {"this_property": ["r²SCAN single point with band energies (10 atoms, 192 k-points, bands at 48 k-points): 28 s on 4 vCPUs (AMD EPYC).", "r²SCAN single point with band energies, 10 runs (10 atoms, 192 k-points): from 12 s (bands at 105 k-points) to 57 s (bands at 630 k-points) on 16 vCPUs (AMD EPYC), summing to 5.2 min.", "BoltzTraP2, band interpolation and Boltzmann transport, 5 runs (10 atoms, 8 bands): from 7 s (48 irreducible k-points) to 22 s (1,573 irreducible k-points) on 4 vCPUs (Intel Xeon), summing to 62 s.", "Together these used 89 vCPU-minutes."]}}